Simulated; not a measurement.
{"formula": "LiCo2O4", "space_group": "P2/m", "property": "phonon spectrum", "method": {"name": "harmonic phonons by finite displacements in r²SCAN+U", "program": "The DFT code for the forces and phonopy 4.13 for the interpolation, with our own scripts for the force constants and sums", "known_error": "In our tests of r²SCAN on magnetic insulators, mostly with a U, the highest optical frequency at Γ, without any longitudinal shift, was typically 1% from the measured one and at worst 35% (17 crystals), and the entropy, which lacks the spins' part, up to 22% too low (4)."}, "notes": ["The force constants are from frozen waves at 10 distinct wavevectors, on a superlattice that is at least 10 Å across.", "The LO–TO splitting is from Born charges and ε∞ found by perturbation theory with PBEsol+U, on the crystal as relaxed in PBEsol+U, with a U of 3.32 eV on Co, so the longitudinal modes and the highest frequency are less sure than the rest.", "The optical frequencies at Γ are without the shift of the longitudinal modes.", "The sums over the modes are given whether or not the crystal survives to each temperature, and leave out anharmonicity, thermal expansion and the spins' part.", "An instability between the calculated wavevectors could be missed, as could a weak one to a uniform strain.", "The Debye temperature is that of a Debye spectrum with the same mean frequency, and can lie far from the usual one, which rests on the sound waves.", "The dispersion's lines are in the reciprocal axes of the conventional cell, and run from Γ up to the wave that doubles the primitive cell. A point with * is interpolated, which is least sure for the lowest branches, and can make a real mode imaginary. At ζ = 0 the longitudinal modes have their shift for that direction.", "Wavevectors q are in the reciprocal axes of the conventional cell.", "The remaining notes are on the crystal's structure and ground state.", "A real form can lie above another if it is made at high pressure or temperature. DFT can also misrank two forms, as r²SCAN puts rutile above anatase, and hcp Co above bcc.", "In our tests on oxides, the gap in r²SCAN with a U missed measured ones by 0.5 eV on average, and was about as often too wide as too narrow.", "r²SCAN+U can choose the wrong magnetic order, or give one to a crystal that really has none."], "structure": {"cell": {"a": 4.829, "b": 2.809, "c": 5.091, "beta": 109.9}, "sites": [["Li", "1a", 0, 0, 0], ["Co", "1f", 0, 0.5, 0.5], ["Co", "1g", 0.5, 0, 0.5], ["O", "2m", 0.2321, 0, 0.7015], ["O", "2n", 0.2515, 0.5, 0.2922]], "relaxed_in": "r²SCAN+U (U = 2.3 eV on Co)", "starting_structure": "a calculated one from the Materials Project"}, "values": {"has_imaginary_modes": false, "highest_frequency_cm-1": 703, "optical_frequencies_at_gamma_cm-1": [155, 237, 281, 311, 378, 437, 442, 459, 494, 513, 546, 550, 571, 581, 584, 612, 619, 639], "highest_longitudinal_frequency_at_gamma_cm-1": 690, "frequencies_at_zone_boundary_cm-1": {"q = (0, 0, 1/2)": [48, 55, 110, 194, 230, 269, 310, 430, 438, 462, 481, 493, 518, 543, 546, 573, 581, 596, 613, 633, 660], "q = (1/2, 0, 0)": [102, 143, 177, 183, 215, 240, 269, 293, 396, 499, 512, 517, 528, 530, 550, 566, 567, 572, 600, 658, 703], "q = (1/2, 0, 1/2)": [115, 147, 181, 192, 198, 237, 272, 292, 400, 502, 511, 514, 529, 543, 552, 565, 568, 584, 591, 648, 682], "q = (0, 1/2, 0)": [124, 241, 243, 331, 336, 376, 378, 384, 400, 461, 463, 493, 512, 528, 546, 552, 561, 578, 590, 617, 640], "q = (1/2, 1/2, 1/2)": [131, 244, 258, 300, 312, 362, 383, 423, 434, 435, 450, 465, 472, 542, 543, 562, 575, 601, 610, 623, 625], "q = (0, 1/2, 1/2)": [138, 224, 228, 332, 342, 360, 375, 386, 410, 471, 487, 490, 500, 528, 537, 543, 565, 576, 609, 617, 633], "q = (1/2, 1/2, 0)": [143, 263, 263, 300, 311, 373, 380, 420, 440, 449, 466, 474, 479, 522, 538, 560, 577, 594, 606, 611, 618]}, "dispersion_cm-1": {"(ζ, 0, 0)": {"ζ = 0": [0, 0, 0, 167, 237, 285, 311, 383, 437, 442, 459, 494, 513, 546, 568, 581, 583, 584, 612, 619, 687], "ζ = 1/8*": [19, 45, 76, 167, 237, 276, 298, 379, 422, 456, 468, 495, 518, 544, 564, 572, 579, 593, 615, 621, 690], "ζ = 1/4*": [46, 90, 148, 166, 235, 255, 268, 363, 404, 472, 488, 499, 530, 538, 554, 569, 571, 593, 606, 638, 695], "ζ = 3/8*": [79, 135, 156, 207, 220, 239, 243, 330, 397, 489, 506, 509, 530, 538, 551, 559, 569, 584, 601, 652, 701], "ζ = 1/2": [102, 143, 177, 183, 215, 240, 269, 293, 396, 499, 512, 517, 528, 530, 550, 566, 567, 572, 600, 658, 703]}, "(0, ζ, 0)": {"ζ = 0": [0, 0, 0, 155, 254, 281, 312, 378, 437, 442, 459, 494, 513, 546, 550, 571, 584, 612, 619, 639, 690], "ζ = 1/8*": [37, 73, 126, 151, 277, 280, 332, 372, 435, 443, 464, 505, 512, 539, 558, 568, 580, 604, 612, 627, 690], "ζ = 1/4*": [101, 137, 163, 237, 283, 325, 365, 374, 417, 466, 476, 507, 514, 519, 552, 570, 572, 575, 607, 614, 683], "ζ = 3/8*": [127, 179, 246, 285, 328, 362, 365, 394, 404, 470, 489, 495, 508, 515, 527, 558, 567, 582, 594, 617, 659], "ζ = 1/2": [124, 241, 243, 331, 336, 376, 378, 384, 400, 461, 463, 493, 512, 528, 546, 552, 561, 578, 590, 617, 640]}, "(0, 0, ζ)": {"ζ = 0": [0, 0, 0, 157, 237, 282, 311, 423, 437, 459, 494, 508, 513, 546, 550, 571, 581, 584, 612, 638, 653], "ζ = 1/8*": [19, 21, 42, 162, 236, 280, 311, 424, 438, 459, 494, 503, 513, 546, 550, 571, 581, 588, 612, 637, 654], "ζ = 1/4*": [35, 38, 77, 175, 234, 276, 311, 426, 439, 460, 493, 493, 514, 545, 549, 571, 581, 593, 612, 636, 657], "ζ = 3/8*": [44, 51, 101, 188, 231, 271, 311, 428, 439, 462, 484, 493, 517, 544, 547, 572, 581, 595, 612, 634, 659], "ζ = 1/2": [48, 55, 110, 194, 230, 269, 310, 430, 438, 462, 481, 493, 518, 543, 546, 573, 581, 596, 613, 633, 660]}}, "density_of_states": {"bin_width_cm-1": 40, "percent_of_modes": [0, 1, 2, 5, 4, 4, 6, 4, 4, 7, 4, 6, 12, 14, 13, 7, 4, 1]}, "mean_frequency_cm-1": 433, "mean_frequency_by_element_cm-1": {"Li": 294, "Co": 356, "O": 505}, "debye_temperature_of_the_mean_frequency_K": 830, "widest_gap_cm-1": 0, "zero_point_energy_meV_per_atom": 80.4, "vibrational_free_energy_meV_per_atom": {"50 K": 80, "100 K": 80, "200 K": 75, "298 K": 64, "600 K": -2, "1000 K": -144}, "vibrational_entropy_J_per_K_mol_atoms": {"50 K": 0.5, "100 K": 2.2, "200 K": 7.7, "298 K": 13.6, "600 K": 27.8, "1000 K": 39.8}, "isochoric_heat_capacity_J_per_K_mol_atoms": {"50 K": 1.2, "100 K": 4.4, "200 K": 12.2, "298 K": 17.3, "600 K": 22.6, "1000 K": 24.1}, "isochoric_specific_heat_at_298_K_J_per_g_K": 0.641, "mean_on_site_force_constant_N_per_m": {"Li": 40, "Co": 537, "O": 256}, "rms_displacement_along_one_axis_at_298_K_Å": {"Li": 0.151, "Co": 0.06, "O": 0.071}, "rms_displacement_along_one_axis_at_0_K_Å": {"Li": 0.099, "Co": 0.033, "O": 0.05}, "rms_displacement_by_axis_at_298_K_Å": {"Li": {"a": 0.207, "b": 0.118, "c": 0.13}, "Co": {"a": 0.051, "b": 0.05, "c": 0.073}, "O": {"a": 0.066, "b": 0.065, "c": 0.081}}}, "ground_state": {"method": "r²SCAN+U", "program": "dft", "energy_above_hull_meV_per_atom": 49, "magnetic_order": "antiferromagnetic"}, "notes_on_the_results": {"notes": ["The zone's boundary is listed only where a wave doubles the cell. The softest mode there has 66% of its kinetic energy on Co and 34% on O, and moves the atoms mostly along a.", "The spectrum has no gap wider than 6 cm⁻¹.", "The forces are those of its calculated antiferromagnetic order at 0 K.", "The remaining notes are on the crystal's structure and ground state.", "Another structure of this formula, one from the Materials Project in space group I4_1/amd, lies 42 meV per atom below the crystal."]}, "run_times": {"this_property": ["r²SCAN+U single point, 94 runs (spin-polarised): from 16 s (14 atoms, 192 k-points) to 3.4 min (28 atoms, 96 k-points) on 16 vCPUs, summing to 2.1 h.", "PBEsol+U single point, 4 runs (14 atoms, spin-polarised): from 11 s to 18 s (both of those: 48 k-points, light settings) on 4 vCPUs (Intel Xeon), summing to 60 s.", "PBEsol+U single point, 2 runs (14 atoms, spin-polarised): 15 s (384 k-points) and 17 s (336 k-points) on 16 vCPUs.", "PBEsol+U search for the lowest filling of the orbitals, 2 runs (14 atoms, 3×3×3 k-mesh, spin-polarised, light settings): 10 to 49 s each on 4 vCPUs (Intel Xeon).", "PBEsol+U relaxation (14 atoms, 144 k-points, spin-polarised, 7 steps): 18 s on 16 vCPUs (Intel Xeon).", "PBEsol+U single point with band energies, 3 runs (14 atoms, 336 k-points, spin-polarised): from 8 s (bands at 30 k-points) to 23 s (bands at 272 k-points) on 16 vCPUs, summing to 44 s.", "PBEsol+U DFPT permittivity and Born charges with their ground state (14 atoms, 180 k-points, further k-points of its own for the field's response, spin-polarised): 81 s on 16 vCPUs (Intel Xeon).", "phonopy, phonon spectrum and thermal properties from given force constants (7 atoms): 3 s on 4 vCPUs (AMD EPYC).", "phonopy, phonon density of states from given force constants (7 atoms): 2 s on 4 vCPUs (AMD EPYC).", "phonopy, phonon dispersion from given force constants (7 atoms): 2 s on 4 vCPUs (AMD EPYC).", "Together these used 35 vCPU-hours."]}}